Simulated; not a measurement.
{"formula": "Sm7VO4Se8", "space_group": "Pbam", "property": "Bader charges", "method": {"name": "r²SCAN, with Bader's analysis of the density", "program": "our DFT code", "known_error": "In our tests on ten compounds of lanthanides with 4f in the core, our DFT code's charge on the lanthanide was 0.03 to 0.08 e higher than VASP's, and no other element's differed by more."}, "notes": ["Sites are numbered by element in the order of the structure's list, and are given only where an element's atoms differ by 0.05 e or more.", "A Bader charge is not an oxidation state: in a salt it's usually smaller, and in an alloy it also counts how the atoms share the space.", "Our own script averages the atoms' charges, and gives any maximum of the density on a bond between two like atoms of a non-metal or metalloid to those atoms.", "The remaining notes are on the crystal's structure and ground state.", "Sm is calculated as trivalent, with its 4f electrons held in the core, so their moment and levels are left out. Its PAW file is pslibrary's, regenerated with an added f projector that was set by agreement with VASP.", "Sm's empty 4f level may really lie below the conduction band, and narrow the gap.", "r²SCAN can choose the wrong magnetic order, or give one to a crystal that really has none."], "caution": "The crystal's structure or ground state is in some doubt; see the notes after the results.", "structure": {"cell": {"a": 14.25, "b": 15.582, "c": 3.973}, "sites": [["Sm", "2a", 0, 0, 0], ["Sm", "4g", 0.2099, 0.3816, 0], ["Sm", "4h", 0.0075, 0.3117, 0.5], ["Sm", "4h", 0.219, 0.1647, 0.5], ["V", "2c", 0, 0.5, 0], ["O", "4g", 0.0454, 0.3823, 0], ["O", "4h", 0.1725, 0.3122, 0.5], ["Se", "4g", 0.0689, 0.1725, 0], ["Se", "4g", 0.1565, 0.7354, 0], ["Se", "4h", 0.1189, 0.5321, 0.5], ["Se", "4h", 0.1454, 0.9717, 0.5]], "relaxed_in": "r²SCAN", "starting_structure": "a measured one from the Crystallography Open Database"}, "values": {"mean_charges_e": {"Sm": 2.0, "V": 1.62, "O": -1.37, "Se": -1.26}, "charges_of_unlike_sites_e": {"Sm1": 1.88, "Sm2": 2.08, "Sm3": 2.06, "Sm4": 1.91, "Se1": -1.28, "Se2": -1.26, "Se3": -1.2, "Se4": -1.31}, "mean_basin_volumes_Å3": {"Sm": 17.4, "V": 9.8, "O": 12.7, "Se": 32.3}}, "ground_state": {"method": "r²SCAN", "program": "our DFT code", "energy_above_hull_meV_per_atom": 0, "magnetic_order_without_4f_moments": "ferromagnetic", "kind_of_order_is_decided_in_this_method": false}, "notes_on_the_results": {"notes": ["The remaining notes are on the crystal's structure and ground state.", "The magnetic order is undecided, since the lowest states are too close to rank with confidence.", "Without a U, the gap in r²SCAN of a compound with moments on an open d shell can be several times too narrow."]}, "run_times": {"this_property": ["Our DFT code, r²SCAN single point with Bader charges (40 atoms, 48 k-points, spin-polarised): 2.9 min on 16 vCPUs (AMD EPYC)."]}}